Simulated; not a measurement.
{"formula": "CrSe3", "space_group": "P2_1/m", "property": "Bader charges", "method": {"name": "r²SCAN+rVV10, with Bader's analysis of the density", "program": "our DFT code", "known_error": "In our tests on over 100 crystals, our DFT code's and VASP's mean charges of an element differed by 0.01 e in the median, and by about 0.3 e at most, in perchlorates, where our DFT code's match a calculation with all the electrons."}, "notes": ["Sites are numbered by element in the order of the structure's list, and are given only where an element's atoms differ by 0.05 e or more.", "A Bader charge is not an oxidation state: in a salt it's usually smaller, and in an alloy it also counts how the atoms share the space.", "Our own script averages the atoms' charges, and gives any maximum of the density on a bond between two like atoms of a non-metal or metalloid to those atoms.", "The remaining notes are on the crystal's structure and ground state.", "r²SCAN+rVV10 can choose the wrong magnetic order, or give one to a crystal that really has none."], "caution": "The crystal's structure or ground state is in some doubt; see the notes after the results.", "values": {"mean_charges_e": {"Cr": 1.21, "Se": -0.4}, "charges_of_unlike_sites_e": {"Se1": -0.24, "Se2": -0.65, "Se3": -0.32}, "mean_basin_volumes_Å3": {"Cr": 10.5, "Se": 26.8}}, "structure": {"cell": {"a": 6.919, "b": 3.477, "c": 7.61, "beta": 96.18}, "sites": [["Cr", "2e", 0.2029, 0.25, 0.1419], ["Se", "2e", 0.5377, 0.25, 0.7392], ["Se", "2e", 0.8369, 0.25, 0.0944], ["Se", "2e", 0.8294, 0.25, 0.6175]], "relaxed_in": "r²SCAN+rVV10", "starting_structure": "a calculated one from the Alexandria database"}, "ground_state": {"method": "r²SCAN+rVV10", "program": "our DFT code", "energy_above_hull_meV_per_atom": 106, "magnetic_order": "antiferromagnetic", "kind_of_order_is_decided_in_this_method": false}, "notes_on_the_results": {"notes": ["The remaining notes are on the crystal's structure and ground state.", "Another structure of this formula, one built by analogy with a form of CrTe₃, in space group P2_1/c, lies 102 meV per atom below the crystal.", "The magnetic order is undecided, since the lowest states are too close to rank with confidence.", "Calculated moments can open a gap as narrow as this crystal's in one that is really a metal, as r²SCAN's do in TaSe₂, though a real gap may also be wider."]}, "run_times": {"this_property": ["Our DFT code, r²SCAN+rVV10 single point with Bader charges (16 atoms, 252 k-points, spin-polarised): 81 s on 16 vCPUs (AMD EPYC)."]}}